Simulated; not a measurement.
{"formula": "CaLaAg2", "space_group": "Fm-3m", "property": "Bader charges", "method": {"name": "r²SCAN, with Bader's analysis of the density", "program": "our DFT code", "known_error": "In our tests on over 100 crystals, our DFT code's and VASP's mean charges of an element differed by 0.01 e in the median, and by about 0.3 e at most, in perchlorates, where our DFT code's match a calculation with all the electrons."}, "notes": ["A Bader charge is not an oxidation state: in a salt it's usually smaller, and in an alloy it also counts how the atoms share the space.", "Our own script averages the atoms' charges, and gives any maximum of the density on a bond between two like atoms of a non-metal or metalloid to those atoms.", "Electrons between the atoms, as in an electride, count as an atom's unless the density has a maximum there."], "structure": {"cell": {"a": 7.497}, "sites": [["Ca", "4a", 0, 0, 0], ["La", "4b", 0.5, 0.5, 0.5], ["Ag", "8c", 0.25, 0.25, 0.25]], "relaxed_in": "r²SCAN", "starting_structure": "a calculated one from the Materials Project"}, "values": {"mean_charges_e": {"Ca": 1.33, "La": 1.32, "Ag": -1.33}, "mean_basin_volumes_Å3": {"Ca": 15.2, "La": 25.0, "Ag": 32.6}}, "ground_state": {"method": "r²SCAN", "program": "our DFT code", "energy_above_hull_meV_per_atom": 0, "magnetic_order": "none"}, "run_times": {"this_property": ["Our DFT code, r²SCAN single point with Bader charges (4 atoms, 2,000 k-points): 9 s on 4 vCPUs (AMD EPYC)."]}}